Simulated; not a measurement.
{"formula": "Sr3Bi2Se6", "space_group": "R-3m", "property": "refractive index and optical absorption", "method": {"name": "r²SCAN+rVV10 by independent particles, moved to HSE06's gap, without excitons, local fields, phonons or spin–orbit coupling", "program": "dft", "known_error": "In our test on PbTe, whose gap spin–orbit coupling nearly closes, this method falsely made it a solar cell of 28% efficiency."}, "notes": ["Local fields would lower the index and the absorption most for light polarised perpendicular to its layers. In our tests on four layered semiconductors, that index less the one within the layers was 0.2 to 0.6 too high, so a large birefringence may be half the real one, and a small one many times too small or of the wrong sign. If p, d or f levels of Bi form a band edge, spin–orbit coupling mixes them, which can brighten a weak or forbidden transition, though not one that parity forbids, and can shrink the spread between polarisations.", "The onsets share the error of HSE06's gap. In our tests on 56 compounds of Tl, Pb or Bi, HSE06 without spin–orbit coupling missed the measured gap by 0.5 eV on average, and was usually too wide.", "The remaining notes are on the crystal's structure and ground state.", "The ground state's two gaps alone don't show whether spin–orbit coupling has inverted the bands.", "Without spin–orbit coupling, the gap in r²SCAN+rVV10 of a compound of Pb, Bi or Po can be far wider than the real one, as it is in PbTe and Bi₂Te₃.", "With spin–orbit coupling a gap in r²SCAN+rVV10 is usually too narrow, unless the bands are inverted, so it needn't be nearer the real one than the gap without."], "caution": "Some of these results are doubtful; see the notes after them.", "values": {"refractive_index_at_long_wavelengths": 2.93, "electronic_permittivity": 8.58, "refractive_index_at_589_nm": 3.56, "refractive_index_at_589_nm_by_polarisation": {"across c": 3.72, "along c": 3.22}, "birefringence_at_long_wavelengths": 0.194, "birefringence_at_589_nm": 0.493, "abbe_number": null, "onset_of_direct_absorption_at_1_per_μm_eV": 1.87, "onset_above_band_gap_eV": 0.63, "onset_of_direct_absorption_at_10_per_μm_eV": 2.36, "direct_absorption_at_589_nm_per_μm": 2.4, "efficiency_of_an_ideal_solar_cell_0.5_μm_thick_by_direct_absorption_percent": 19.7}, "structure": {"cell": {"a": 4.297, "c": 61.436}, "sites": [["Sr", "3a", 0, 0, 0], ["Sr", "6c", 0, 0, 0.2734], ["Bi", "6c", 0, 0, 0.4541], ["Se", "6c", 0, 0, 0.0896], ["Se", "6c", 0, 0, 0.1888], ["Se", "6c", 0, 0, 0.3633]], "relaxed_in": "r²SCAN+rVV10", "starting_structure": "a calculated one, made by putting other elements into a structure from the Materials Project or the Crystallography Open Database and relaxing it with the learned potential PET-OMat"}, "ground_state": {"method": "r²SCAN+rVV10", "program": "dft", "energy_above_hull_meV_per_atom": 32, "magnetic_order": "none"}, "notes_on_the_results": {"notes": ["Spin–orbit coupling takes much of HSE06's gap, so this spectrum, which lacks it, may be far from the real one.", "Every transition is moved up by 0.28 eV, which makes the least direct gap 1.24 eV, as in HSE06. That is also its band gap.", "The transition across r²SCAN+rVV10's least direct gap, at Γ, is weak: its Kane energy 2|p|²/m is 0.15 eV, as a mean over polarisations (0.00 across c and 0.46 along c). The first transition at that point whose mean Kane energy is 1 eV or more lies 0.93 eV higher.", "Direct absorption that is under 1 per μm, but can still matter in a thick piece, begins at the least direct gap of 1.24 eV.", "Some polarisation reaches 1 per μm at 1.65 eV, and at 1.95 eV all of them do, a spread of 0.31 eV. By axis, it is first reached at 1.95 eV across c and 1.65 eV along c.", "Up to 8 eV, the mean ε₂, smoothed, has a peak of 15 at 4.1 eV.", "Light of 589 nm lies above the direct gap, so the index there is the real part of a complex one, which we haven't tested and which can change fast with the wavelength. The mean index rises by 0.2899 from 656 to 486 nm, for an Abbe number of 8.8, which doesn't count, since the crystal absorbs at or near those wavelengths.", "Sunlight (AM1.5G) offers 38.0 mA/cm² above the band gap of 1.24 eV, of which a film 500 nm thick on a mirror, with no reflection at its front, absorbs 22.9. With only the radiative loss of a perfect absorber with that gap, a film's efficiency would be 19.7%.", "Spin–orbit coupling, which is left out, narrows the least direct gap by 0.64 eV, and may move the onsets by as much. The absorption at 589 nm could then be much stronger. A solar cell's efficiency could be far from this one."]}, "run_times": {"this_property": ["HSE06 single point with band energies (11 atoms, 49 k-points, bands at 1 k-point): 37 s on 16 vCPUs (Intel Xeon).", "r²SCAN+rVV10 single point with independent-particle optics, 2 runs (11 atoms, 121 k-points): 39 s (1 k-point for the optics, 33 empty bands) and 5.7 min (73 empty bands) on 4 vCPUs (AMD EPYC).", "Together these used 35 vCPU-minutes."]}}